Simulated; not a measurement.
{"formula": "ScHf2Zr", "space_group": "R3m", "property": "electric field gradients and quadrupole couplings", "method": {"name": "r²SCAN", "program": "dft", "known_error": "In our tests on 74 crystals, 83 quadrupole couplings of various elements lay typically 10% from the measured ones, and within 25% four times in five, though small ones can be far off."}, "notes": ["The gradients are for atoms at rest. Vzz is the tensor's principal value of largest size. A coupling is the size of eQVzz/h, for the isotope's tabulated quadrupole moment Q (Stone, IAEA, INDC(NDS)-0833, 2021). A site's number counts its element's sites in the structure's order.", "Spin–orbit coupling is left out, which can move the gradients at and beside Hf. In our tests it moved some heavy elements' by next to nothing, and Bi's in Bi₂Se₃ by over half."], "caution": "Some of these results are doubtful; see the notes after them.", "values": {"sites": {"Sc": {"Vzz_1e21_V_per_m2": -0.82, "asymmetry": 0.0, "Vzz_axis": "along c", "isotope": "45Sc", "quadrupole_coupling_size_MHz": 4.38, "highest_NQR_line_MHz": 0.939}, "Hf1": {"Vzz_1e21_V_per_m2": 14.3, "asymmetry": 0.0, "isotope": "177Hf", "quadrupole_coupling_size_MHz": 1169, "highest_NQR_line_MHz": 251}, "Hf2": {"Vzz_1e21_V_per_m2": 9.84, "asymmetry": 0.0, "isotope": "177Hf", "quadrupole_coupling_size_MHz": 802, "highest_NQR_line_MHz": 172}, "Zr": {"Vzz_1e21_V_per_m2": 3.07, "asymmetry": 0.0, "isotope": "91Zr", "quadrupole_coupling_size_MHz": 13.1, "highest_NQR_line_MHz": 3.92}}}, "structure": {"cell": {"a": 3.222, "c": 30.883}, "sites": [["Sc", "3a", 0, 0, 0], ["Hf", "3a", 0, 0, 0.2491], ["Hf", "3a", 0, 0, 0.4179], ["Zr", "3a", 0, 0, 0.8339]], "relaxed_in": "r²SCAN", "starting_structure": "a calculated one from the Alexandria database"}, "ground_state": {"method": "r²SCAN", "program": "dft", "energy_above_hull_meV_per_atom": 74, "magnetic_order": "none"}, "notes_on_the_results": {"notes": ["At Hf1, Hf2 and Zr, a coarser mesh of k-points may change the gradient by up to a quarter, or by 0.04 × 10²¹ V/m² where it is small."]}, "run_times": {"this_property": ["r²SCAN single point with electric field gradients, 2 runs (4 atoms): 30 s (5,292 k-points) and 61 s (11,664 k-points) on 16 vCPUs (Intel Xeon)."]}}